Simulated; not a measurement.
{"formula": "Al2SiO4(OH)2", "space_group": "Pnma", "property": "relaxed structure and ground state", "method": {"name": "vdW-DF-cx", "program": "VASP 6.6.1", "in_general": "The crystal is relaxed with density functional theory in VASP, a plane-wave PAW code, using vdW-DF-cx, a nonlocal van der Waals functional, with spin. DFT starts from a learned potential's guess (PET-MAD or PET-OMat) where that lies near the starting structure, and from the starting structure too where the guess goes far. A few collinear magnetic orders are tried wherever a moment survives, and the relaxation keeps the starting symmetry unless such an order lowers it. All this is at 0 K, for perfectly ordered crystals, without zero-point energy, spin–orbit coupling or a Hubbard U. VASP gives the energies, forces and stresses, and our own optimiser moves the atoms and the cell, with the stress corrected for the finite cutoff.", "caveats": ["The real crystal has each H in one of two places at random. This is an ordered model of it."]}, "structure": {"cell": {"a": 9, "b": 8.555, "c": 4.677}, "sites": [["Al", "8d", 0.1299, 0.0804, 0.096], ["H", "8d", 0.2217, 0.1371, 0.5575], ["Si", "4c", 0.439, 0.25, 0.8991], ["O", "4c", 0.0289, 0.25, 0.2922], ["O", "4c", 0.2534, 0.25, 0.9279], ["O", "8d", 0.0069, 0.594, 0.2146], ["O", "8d", 0.2479, 0.5641, 0.9084]], "relaxed_in": "vdW-DF-cx", "starting_structure": "a calculated one from the Open Quantum Materials Database", "before_relaxation": {"space_group": "Pnma", "cell": {"a": 8.948, "b": 8.479, "c": 4.662}, "sites": [["Al", "8d", 0.1298, 0.0802, 0.0974], ["H", "8d", 0.2211, 0.1383, 0.5615], ["Si", "4c", 0.4392, 0.25, 0.9004], ["O", "4c", 0.0276, 0.25, 0.2897], ["O", "4c", 0.2531, 0.25, 0.9283], ["O", "8d", 0.0061, 0.5933, 0.2162], ["O", "8d", 0.2482, 0.5652, 0.9115]]}}, "values": {"volume_Å3_per_atom": 8.18, "density_g_per_cm3": 3.32, "formation_energy_eV_per_atom": -2.495, "band_gap_eV": 5.39, "least_direct_gap_eV": 5.39, "magnetic_order": "none"}, "notes_on_the_results": {"notes": ["Relaxed Al₂SiO₄(OH)₂: space group Pnma, 44 atoms in the primitive cell, 8.18 Å³ per atom, 3.32 g/cm³", "Neighbours: Al has 6 O at 1.83 to 1.99 Å [AlO₆ octahedron, angles 84 to 100°]. H has 1 O at 0.98 Å, and faces 1 O at 2.00 Å (O–H···O 152°). Si has 4 O (1 at 1.65, 2 at 1.66 and 1 at 1.68 Å) [SiO₄ tetrahedron, angles 107 to 115°]. O1, O2 and O3 have 1 Si at 1.65 to 1.68 Å and 2 Al at 1.91 to 1.99 Å. O4 has 1 H at 0.98 Å and 2 Al at 1.83 and 1.85 Å (Al–O–Al 141°). The shortest Al–Al distance is 2.86 Å and Al–Si 3.22 Å.", "Formation energy: −2.495 eV per atom, from fcc Al (space group Fm-3m), H₂ molecules, Si (space group Fd-3m) and O₂ molecules.", "Magnetism: no moments survive from a start with parallel spins.", "Band gap (vdW-DF-cx): 5.39 eV, direct, at Γ."]}, "run_times": {"this_calculation": ["The learned potential PET-MAD, first guess at the structure, which DFT may not use (44 atoms): 22 s on 4 vCPUs (AMD EPYC).", "VASP, vdW-DF-cx single point, 2 runs (44 atoms): 90 s (16 k-points, spin-polarised, light settings) and 3.1 min (60 k-points) on 32 vCPUs (AMD EPYC).", "The learned potential PET-OMat, finite-difference Hessian to precondition DFT's relaxation (44 atoms): 15 s on 4 vCPUs (Intel Xeon).", "VASP, vdW-DF-cx relaxation (44 atoms, 16 k-points, 4 steps): 5.7 min on 32 vCPUs (AMD EPYC).", "VASP, vdW-DF-cx single point with band energies (44 atoms, 24 k-points, bands at 62 k-points): 5.1 min on 32 vCPUs (AMD EPYC).", "Together these used 8.2 vCPU-hours."]}}